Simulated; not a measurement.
{"formula": "Rb2SnO2", "space_group": "P2_12_12_1", "property": "Pockels effect", "method": {"name": "r²SCAN perturbation theory for χ⁽²⁾, the Raman tensors, the Born charges and the vibrations at Γ, in a clamped cell at 0 K and at low optical frequency", "program": "The DFT code, with our own scripts for combining those by Veithen, Gonze and Ghosez's formula", "known_error": "In our tests on ten bulk crystals with gaps over 1.5 eV in r²SCAN, a main entry was typically 16% from the measured one and 0.6 to 1.3 times it, but three or four times off against films of AlN and GaN, and other entries were rougher."}, "notes": ["r is in Voigt's notation, with x, y and z along a, b and c. Symmetry gives the entries that aren't listed, and all change sign in the inverted crystal.", "Each largest value is over all polarisations of the light and directions of the field. The field's sense, which isn't given, is the one that makes r positive, and its parts' signs follow that.", "A field E changes the refractive index n by −n³rE/2.", "The values leave out spin–orbit coupling.", "The remaining notes are on the crystal's structure and ground state.", "The gap in r²SCAN is typically 20 to 30% too narrow, by our tests."], "values": {"largest_r_pm_per_V": 0.64, "largest_n3r_pm_per_V": 4.31, "largest_n3r_over_the_permittivity_along_the_field_pm_per_V": 0.63, "of_the_largest_r": {"light_polarised": "at θ = 90° from z and φ = 45° from x", "field": "along c", "electrons_part_pm_per_V": 0.58, "ions_part_pm_per_V": 0.06, "clamped_permittivity_along_the_field": 6.82, "vibrations_that_give_most": [{"frequency_cm-1": 304, "part_pm_per_V": -0.23, "kinetic_energy": "92% on O"}, {"frequency_cm-1": 93, "part_pm_per_V": 0.21, "kinetic_energy": "79% on Rb and 17% on Sn"}, {"frequency_cm-1": 603, "part_pm_per_V": -0.19, "kinetic_energy": "94% on O"}]}, "r_pm_per_V": {"r63": -0.64, "r41": 0.34, "r52": -0.04}, "electrons_parts_pm_per_V": {"r63": -0.58, "r41": -0.59, "r52": -0.6}, "ions_parts_pm_per_V": {"r63": -0.06, "r41": 0.94, "r52": 0.55}, "refractive_indices_for_light_polarised": {"along a": 1.887, "along b": 1.895, "along c": 1.862}}, "structure": {"cell": {"a": 5.776, "b": 7.503, "c": 11.277}, "sites": [["Rb", "4a", -0.0092, 0.107, 0.417], ["Rb", "4a", -0.0055, 0.6443, 0.7615], ["Sn", "4a", -0.0056, 0.6105, 0.4421], ["O", "4a", -0.0171, 0.4169, 0.564], ["O", "4a", 0.1527, 0.8028, 0.5475]], "relaxed_in": "r²SCAN", "starting_structure": "a measured one from the Crystallography Open Database"}, "ground_state": {"method": "r²SCAN", "program": "dft", "energy_above_hull_meV_per_atom": 0, "magnetic_order": "none"}, "notes_on_the_results": {"notes": ["The electrons' response keeps r²SCAN's own gap, which is about 2.5 eV on its k-mesh, though a mesh can miss the band edges. The cell is clamped, as above its acoustic resonances, so the part that a piezoelectric strain adds is left out.", "The product n³r is largest for about the same light and field as r.", "The ratio of n³r to the clamped permittivity along the field is largest for about the same light and field as r."]}, "run_times": {"this_property": ["r²SCAN DFPT Raman tensors and χ⁽²⁾ with their ground state (20 atoms, 24 k-points, further k-points of its own for the field's response): 48 s on 16 vCPUs (AMD EPYC).", "r²SCAN DFPT Γ-point phonons, permittivity and Born charges with their ground state (20 atoms, 36 k-points, further k-points of its own for the field's response): 2.5 min on 16 vCPUs (Intel Xeon).", "Together these used 53 vCPU-minutes."]}}